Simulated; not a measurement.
{"formula": "Ag3Sn2Ge3P6", "space_group": "I-43m", "property": "Bader charges", "method": {"name": "r²SCAN, with Bader's analysis of the density", "program": "our DFT code", "known_error": "In our tests on over 100 crystals, our DFT code's and VASP's mean charges of an element differed by 0.01 e in the median, and by about 0.3 e at most, in perchlorates, where our DFT code's match a calculation with all the electrons."}, "notes": ["A Bader charge is not an oxidation state: in a salt it's usually smaller, and in an alloy it also counts how the atoms share the space.", "Our own script averages the atoms' charges, and gives any maximum of the density on a bond between two like atoms of a non-metal or metalloid to those atoms.", "The values leave out spin–orbit coupling.", "The remaining notes are on the crystal's structure and ground state.", "The ground state's band edges weren't searched for again with spin–orbit coupling, so its gap with that may be too wide. The ground state's two gaps alone don't show whether spin–orbit coupling has inverted the bands."], "caution": "The crystal's structure or ground state is in some doubt; see the notes after the results.", "values": {"mean_charges_e": {"Ag": 0.1, "Sn": 0.7, "Ge": 0.72, "P": -0.64}, "mean_basin_volumes_Å3": {"Ag": 19.4, "Sn": 23.0, "Ge": 16.3, "P": 23.3}}, "structure": {"cell": {"a": 10.541}, "sites": [["Ag", "12e", 0.1941, 0, 0], ["Sn", "8c", 0.2064, 0.2064, 0.2064], ["Ge", "12d", 0.25, 0.5, 0], ["P", "24g", 0.1253, 0.1253, 0.6341]], "relaxed_in": "r²SCAN", "starting_structure": "a measured one from the Crystallography Open Database"}, "ground_state": {"method": "r²SCAN", "program": "our DFT code", "energy_above_hull_meV_per_atom": 0, "magnetic_order": "none"}, "notes_on_the_results": {"notes": ["The remaining notes are on the crystal's structure and ground state.", "In r²SCAN, a gap as narrow as this crystal's is often half the real one, or less."]}, "run_times": {"this_property": ["Our DFT code, r²SCAN single point with Bader charges (28 atoms, 4×4×4 k-mesh): 55 s on 4 vCPUs (AMD EPYC)."]}}